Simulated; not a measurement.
{"material": "amorphous Ge₀.₆Al₀.₄O₁.₈ on 4H-SiC", "family": "amorphous insulators on GaN and silicon carbide", "design": {"channel": "4H-SiC", "host": "Ge", "guest": "Al", "share": 0.4, "nitrogen": 0}, "what": "one cell of amorphous Ge₀.₆Al₀.₄O₁.₈", "formula": "Al16Ge24O72", "method": "Quenched from the melt with the learned potential PET-MAD, which also gave the vibrations, and relaxed with its cell in r²SCAN (our DFT code). The gap with vibrations is from one snapshot, so its difference from the gap at rest is noisy. A gap is at Γ. It passes over one filled level for every 20 anions, and up to as many empty ones that are spread over fewer than ten atoms. The optical permittivity is from r²SCAN in VASP.", "check_against_measurements": {"summary": "Barriers for holes were compared with 18 photoemission values from three groups, mostly of simple oxides on GaN. A change of insulator within one group's values was 0.63 eV off, against 1.03 eV for predicting no change, but among the metal oxides alone it was hardly better than predicting no change. Barriers for electrons failed the same check (1.6 eV off, no better than no change), and oxynitrides, the interface's own dipole and the other properties are unchecked.", "properties": {"barrier for holes": {"bar": "missed, with an error in a change of 0.63 eV, where 0.5 was allowed and predicting no change gives 1.03", "least_change_taken_as_resolved": "0.65 eV"}}, "failed": {"barrier for electrons": "an error in a change of 1.63 eV, against a bar of 0.50 and 1.60 for predicting no change"}}, "known_limit": "Against 12 measured cases on GaN and SiC, ten of this method's conduction edges were within about 0.8 eV, as often high as low. MgO's was about 3 eV too low, and that of an oxide of Al and Ti 1.5 eV too high. So a change in the barrier for electrons between insulators was no better than predicting none.", "caveats": ["By our own rule, a cell is partly crystallised if its cations' strongest Bragg peak is over half a perfect crystal's. Glassy ones have 0.15 to 0.4 of it, and some lie between.", "The hybrid's gaps of these glasses can miss those of real films by about 2 eV either way. Silica's is 9.9 eV against a measured 8.9 (Afanas'ev and Stesmans, 2000), and MgO's barriers on GaN are 2.3 eV for holes and 0.1 for electrons, against a measured 1.2 and 2.8 (Supardan and colleagues, 2019)."], "quench_ps": 13.8, "partly_crystallised": false, "density_g_cm3": 3.027, "optical_permittivity_zz": 2.395, "gap_ev": {"r2scan": 3.01, "hse06": 4.187, "dielectric_dependent_pbe0": 6.692, "dielectric_dependent_pbe0_with_vibrations": 6.306}, "cations": {"Al": {"anions_around": 4.438, "median_bond_angstrom": 1.789}, "Ge": {"anions_around": 4.208, "median_bond_angstrom": 1.765}}, "largest_force_left_ev_angstrom": 0.052, "structure_from_learned_potential": {"lattice_angstrom": [[12.227, 0.0, 0.0], [0.0, 12.227, 0.0], [0.0, 0.0, 12.227]], "sites_fractional": [["Al", 0.1842, 0.4615, 0.3538], ["O", 0.0993, 0.1012, 0.2927], ["Ge", 0.9054, 0.7567, 0.4176], ["O", 0.5921, 0.4177, 0.6176], ["Ge", 0.1955, 0.7301, 0.0955], ["Al", 0.1372, 0.1369, 0.9074], ["Al", 0.3, 0.9914, 0.0427], ["O", 0.0172, 0.8918, 0.6991], ["O", 0.1429, 0.0678, 0.7823], ["O", 0.6689, 0.4224, 0.0777], ["O", 0.291, 0.6134, 0.0806], ["Ge", 0.9782, 0.0939, 0.3778], ["Ge", 0.7755, 0.6509, 0.8165], ["O", 0.0629, 0.4648, 0.0427], ["O", 0.0879, 0.5649, 0.3766], ["O", 0.8955, 0.7436, 0.8514], ["O", 0.1774, 0.9244, 0.5903], ["Ge", 0.9638, 0.512, 0.4285], ["O", 0.4757, 0.5193, 0.9673], ["Al", 0.3446, 0.5443, 0.2087], ["O", 0.2674, 0.8279, 0.0203], ["O", 0.7219, 0.7368, 0.7118], ["Al", 0.1686, 0.7859, 0.3625], ["Ge", 0.5347, 0.9049, 0.9731], ["O", 0.7827, 0.5331, 0.7403], ["O", 0.4008, 0.9524, 0.9397], ["O", 0.248, 0.4865, 0.8399], ["O", 0.1017, 0.3331, 0.3069], ["O", 0.367, 0.6626, 0.8793], ["O", 0.803, 0.9402, 0.7181], ["Ge", 0.1639, 0.3921, 0.1022], ["Ge", 0.1291, 0.5506, 0.775], ["O", 0.9945, 0.9217, 0.1263], ["O", 0.6634, 0.6521, 0.9136], ["O", 0.9402, 0.2706, 0.1602], ["Ge", 0.139, 0.4188, 0.5808], ["Al", 0.9479, 0.3155, 0.2915], ["O", 0.4624, 0.2976, 0.0726], ["Ge", 0.35, 0.2706, 0.9706], ["O", 0.4182, 0.9134, 0.5386], ["O", 0.5348, 0.8678, 0.11], ["O", 0.1852, 0.7361, 0.2324], ["Ge", 0.2843, 0.3438, 0.7659], ["Al", 0.9017, 0.2189, 0.0381], ["O", 0.1569, 0.5532, 0.6385], ["O", 0.3588, 0.9974, 0.1754], ["Al", 0.0193, 0.988, 0.003], ["Ge", 0.5261, 0.6445, 0.8667], ["Ge", 0.3293, 0.5395, 0.9524], ["Ge", 0.1561, 0.9356, 0.7378], ["O", 0.8825, 0.6263, 0.4646], ["Al", 0.9591, 0.459, 0.9463], ["O", 0.316, 0.2131, 0.2654], ["O", 0.2286, 0.9171, 0.3741], ["Ge", 0.3793, 0.6536, 0.4492], ["Ge", 0.7495, 0.8479, 0.6253], ["Al", 0.4682, 0.4814, 0.6346], ["O", 0.6449, 0.9816, 0.9329], ["Ge", 0.7626, 0.0094, 0.0118], ["O", 0.1559, 0.3317, 0.6967], ["O", 0.8381, 0.5421, 0.9537], ["O", 0.2185, 0.2554, 0.8903], ["O", 0.4808, 0.7363, 0.4003], ["O", 0.4743, 0.498, 0.1869], ["O", 0.5025, 0.7949, 0.8789], ["O", 0.0003, 0.4266, 0.5403], ["O", 0.6449, 0.8651, 0.5367], ["O", 0.5443, 0.9367, 0.338], ["O", 0.0436, 0.8051, 0.4366], ["O", 0.1307, 0.6842, 0.8259], ["O", 0.7808, 0.1443, 0.0381], ["O", 0.8678, 0.7833, 0.2831], ["O", 0.0065, 0.0369, 0.5025], ["O", 0.7639, 0.9238, 0.1276], ["Ge", 0.0318, 0.7409, 0.91], ["O", 0.8842, 0.0048, 0.315], ["O", 0.358, 0.3973, 0.6601], ["Ge", 0.2875, 0.8919, 0.4997], ["Ge", 0.1742, 0.215, 0.2568], ["O", 0.4133, 0.5896, 0.5656], ["O", 0.1671, 0.0276, 0.0028], ["O", 0.9194, 0.219, 0.3902], ["O", 0.0138, 0.4888, 0.821], ["O", 0.8769, 0.9667, 0.9324], ["O", 0.4057, 0.3125, 0.8468], ["O", 0.3467, 0.1418, 0.0336], ["O", 0.2271, 0.4008, 0.4739], ["O", 0.5374, 0.1043, 0.1817], ["O", 0.3201, 0.5703, 0.3461], ["O", 0.2292, 0.4572, 0.2134], ["Al", 0.5282, 0.8605, 0.4561], ["Ge", 0.8808, 0.9104, 0.2111], ["O", 0.0032, 0.1374, 0.9672], ["O", 0.264, 0.8584, 0.7827], ["O", 0.2918, 0.4085, 0.0228], ["O", 0.2609, 0.7409, 0.4732], ["Al", 0.659, 0.4622, 0.7303], ["O", 0.0656, 0.6978, 0.0414], ["Al", 0.908, 0.9005, 0.8047], ["Al", 0.0195, 0.9073, 0.5501], ["Ge", 0.7478, 0.4253, 0.9568], ["Al", 0.4068, 0.1592, 0.1679], ["O", 0.0479, 0.8823, 0.896], ["O", 0.8715, 0.341, 0.9587], ["O", 0.1645, 0.2512, 0.1117], ["O", 0.536, 0.56, 0.7533], ["Al", 0.3454, 0.8154, 0.8882], ["O", 0.8959, 0.4412, 0.3287], ["O", 0.8717, 0.8407, 0.5335], ["Ge", 0.5013, 0.9691, 0.2116], ["Ge", 0.5278, 0.4268, 0.0787], ["O", 0.6609, 0.3886, 0.8543]]}, "structure_after_r2scan": {"lattice_angstrom": [[12.039, 0.02, -0.013], [0.02, 12.34, -0.016], [-0.013, -0.016, 12.284]], "sites_fractional": [["Al", 0.1842, 0.4596, 0.3542], ["O", 0.1011, 0.1019, 0.2966], ["Ge", 0.9055, 0.7592, 0.4136], ["O", 0.5922, 0.4153, 0.6197], ["Ge", 0.1941, 0.7292, 0.0959], ["Al", 0.1368, 0.137, 0.904], ["Al", 0.3019, 0.9957, 0.041], ["O", 0.0162, 0.8928, 0.6991], ["O", 0.1445, 0.0671, 0.7801], ["O", 0.6728, 0.4252, 0.0805], ["O", 0.2885, 0.611, 0.0826], ["Ge", 0.9775, 0.0953, 0.3805], ["Ge", 0.7764, 0.6485, 0.8147], ["O", 0.0646, 0.4656, 0.0472], ["O", 0.0849, 0.5615, 0.3725], ["O", 0.8951, 0.743, 0.85], ["O", 0.178, 0.9231, 0.5902], ["Ge", 0.9587, 0.5124, 0.4241], ["O", 0.4772, 0.519, 0.9697], ["Al", 0.3442, 0.5459, 0.2113], ["O", 0.2658, 0.8257, 0.0208], ["O", 0.7242, 0.7295, 0.7057], ["Al", 0.1723, 0.7889, 0.3608], ["Ge", 0.5349, 0.9029, 0.9723], ["O", 0.7838, 0.5293, 0.7425], ["O", 0.3995, 0.9508, 0.9399], ["O", 0.248, 0.4861, 0.8412], ["O", 0.1009, 0.3325, 0.3051], ["O", 0.365, 0.6608, 0.8827], ["O", 0.7983, 0.9343, 0.7198], ["Ge", 0.1656, 0.3903, 0.1049], ["Ge", 0.1309, 0.5544, 0.7755], ["O", 0.9959, 0.9272, 0.1263], ["O", 0.6636, 0.6538, 0.9109], ["O", 0.935, 0.2647, 0.1628], ["Ge", 0.1344, 0.4217, 0.582], ["Al", 0.9446, 0.3135, 0.292], ["O", 0.4666, 0.2992, 0.0733], ["Ge", 0.3535, 0.2719, 0.9707], ["O", 0.4229, 0.9085, 0.5395], ["O", 0.5371, 0.8677, 0.109], ["O", 0.1886, 0.7354, 0.2329], ["Ge", 0.2817, 0.3441, 0.7677], ["Al", 0.9009, 0.2204, 0.0369], ["O", 0.1548, 0.5555, 0.6388], ["O", 0.3603, 0.9997, 0.1731], ["Al", 0.0194, 0.989, 0.0011], ["Ge", 0.5242, 0.6423, 0.8674], ["Ge", 0.3287, 0.5381, 0.9551], ["Ge", 0.157, 0.9352, 0.7373], ["O", 0.8781, 0.6291, 0.4545], ["Al", 0.9611, 0.4628, 0.9497], ["O", 0.3182, 0.2133, 0.2632], ["O", 0.2343, 0.9172, 0.3744], ["Ge", 0.379, 0.6513, 0.451], ["Ge", 0.7507, 0.8426, 0.6246], ["Al", 0.4665, 0.4788, 0.6358], ["O", 0.6439, 0.9807, 0.9301], ["Ge", 0.7611, 0.0139, 0.009], ["O", 0.1496, 0.3372, 0.6991], ["O", 0.8378, 0.5434, 0.9554], ["O", 0.2188, 0.2547, 0.8887], ["O", 0.4813, 0.732, 0.4], ["O", 0.4758, 0.5011, 0.1883], ["O", 0.5011, 0.7925, 0.882], ["O", 0.9941, 0.4326, 0.5396], ["O", 0.6491, 0.8585, 0.5312], ["O", 0.5437, 0.9323, 0.3358], ["O", 0.0451, 0.8074, 0.433], ["O", 0.1356, 0.6862, 0.8286], ["O", 0.7768, 0.1488, 0.0291], ["O", 0.8672, 0.7902, 0.2806], ["O", 0.0056, 0.0351, 0.5027], ["O", 0.7622, 0.9335, 0.1276], ["Ge", 0.032, 0.7409, 0.91], ["O", 0.8814, 0.0093, 0.3153], ["O", 0.3543, 0.3961, 0.6607], ["Ge", 0.2898, 0.8903, 0.5012], ["Ge", 0.1743, 0.2145, 0.2563], ["O", 0.4128, 0.587, 0.5664], ["O", 0.1682, 0.0283, 0.9985], ["O", 0.9196, 0.2202, 0.3936], ["O", 0.0132, 0.4989, 0.8258], ["O", 0.8764, 0.9675, 0.9315], ["O", 0.4069, 0.3157, 0.8476], ["O", 0.3512, 0.1434, 0.032], ["O", 0.223, 0.4, 0.4755], ["O", 0.5427, 0.1022, 0.1817], ["O", 0.3185, 0.5686, 0.3485], ["O", 0.2323, 0.4543, 0.2154], ["Al", 0.5301, 0.8559, 0.4526], ["Ge", 0.8806, 0.9168, 0.2106], ["O", 0.0025, 0.1379, 0.9663], ["O", 0.2661, 0.8578, 0.7813], ["O", 0.2923, 0.407, 0.0232], ["O", 0.2607, 0.7409, 0.4737], ["Al", 0.6583, 0.459, 0.733], ["O", 0.0619, 0.6984, 0.0421], ["Al", 0.9069, 0.8989, 0.8054], ["Al", 0.0196, 0.9064, 0.5499], ["Ge", 0.749, 0.4268, 0.9582], ["Al", 0.4106, 0.1587, 0.1672], ["O", 0.0478, 0.8812, 0.8961], ["O", 0.8751, 0.3439, 0.9608], ["O", 0.1634, 0.2507, 0.112], ["O", 0.5332, 0.5571, 0.7549], ["Al", 0.343, 0.8136, 0.8906], ["O", 0.8906, 0.4387, 0.3267], ["O", 0.8748, 0.8378, 0.5338], ["Ge", 0.5045, 0.9687, 0.21], ["Ge", 0.5295, 0.4286, 0.0817], ["O", 0.6595, 0.389, 0.858]]}, "run_times": ["r²SCAN and HSE06 on the channel's crystal in our DFT code (8 atoms): 8 s on 16 vCPUs (Intel Xeon).", "melt, quench and vibrations of the glass with PET-MAD, 6 runs (112 atoms): 2,410 to 2,509 s each on 4 vCPUs (AMD EPYC).", "r²SCAN relaxation of the glass in our DFT code, 6 runs (112 atoms): 117 to 485 s each on 16 vCPUs (AMD EPYC, Intel Xeon).", "levels of the glass in our DFT code, once with HSE06 and twice with dielectric-dependent PBE0, 6 runs (112 atoms): 287 to 1,444 s each on 16 vCPUs (AMD EPYC, Intel Xeon).", "melt and quench of the insulator on the channel with PET-MAD, 10 runs (292 atoms): 1,281 to 2,148 s each on 16 vCPUs (AMD EPYC, Intel Xeon).", "r²SCAN relaxation of the stack in our DFT code, 10 runs (388 atoms): 254 to 782 s each on 16 vCPUs (Intel Xeon)."]}